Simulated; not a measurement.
{"formula": "K2LiAlH6", "space_group": "R-3m", "property": "point defect", "of": {"defect": "interstitial K"}, "method": {"name": "HSE06 supercell at one k-point, with the atoms held where r²SCAN left them after a search in PBEsol, and corrected for its size", "program": "VASP 6.6.1, with our DFT code for the band gap and the permittivities, and pydefect 0.10.1 for the correction"}, "notes": ["Charges from +1 to −1 were calculated, in a supercell of 60 atoms whose images lie 9.6 Å apart. There, at one mean-value k-point, away from Γ, VASP relaxed seven defect structures with PBEsol, and then, with r²SCAN, the best at each charge that the defect held. A relaxation stops, often at its first step in the second functional, once it is predicted to gain under 4 meV more in the first or 8 meV in the second, and that gain is counted. One that runs out of steps may have up to 50 meV left. The size correction (after Kumagai and Oba) uses a static permittivity of 7.5 to 8.3 by axis.", "Only its likeliest places were calculated, so a lower one may have been missed. Only the nearest neighbours are listed, so longer bonds may be left out.", "The remaining notes are on the crystal's structure and ground state.", "The gap in r²SCAN is typically 20 to 30% too narrow, by our tests."], "caution": "Some of these results are doubtful; see the notes after them.", "structure": {"cell": {"a": 5.564, "c": 27.142}, "sites": [["K", "6c", 0, 0, 0.127], ["K", "6c", 0, 0, 0.2863], ["Li", "6c", 0, 0, 0.4075], ["Al", "3a", 0, 0, 0], ["Al", "3b", 0, 0, 0.5], ["H", "18h", 0.1445, 0.8555, 0.4608], ["H", "18h", 0.1512, 0.8488, 0.0372]], "relaxed_in": "r²SCAN", "starting_structure": "a calculated one from the Materials Project"}, "values": {"host_band_gap_eV": 3.69, "stable_charges": [1, 0], "transition_levels": [{"charges": "+1/0", "above_valence_band_eV": 3.59, "below_conduction_band_eV": 0.1, "kind": "shallow donor"}]}, "ground_state": {"method": "r²SCAN", "program": "our DFT code", "energy_above_hull_meV_per_atom": 0, "magnetic_order": "none"}, "notes_on_the_results": {"notes": ["VASP then ran HSE06 on two of the defect's structures and on the perfect cell, with the atoms held. Those are the states that were stable in r²SCAN or might become so, and the hybrid hasn't tested any other charge. The valence-band top is the perfect cell's highest level, moved by r²SCAN's step from its k-point to the true top, and the gap of 3.7 eV is HSE06's by our DFT code.", "As the Fermi level rises through the gap, the defect's charge goes from +1 to 0. (+1/0) is shallow: no deeper state of its electron was found, and a hydrogen-like model with a calculated band mass of 0.45 free-electron masses binds it by roughly 0.1 eV. No negative state was found to be stable in the gap.", "Counting from the valence-band top, the study from r²SCAN's energies, in the same gap, has (+1/0) shallow, about 0.1 eV from the conduction-band bottom by a hydrogen-like model.", "At a charge of +1, it has 4 H at 2.18 to 2.65 Å, and 2 K atoms have moved 0.6 to 0.7 Å away from it.", "In HSE06 some of the charge is in a band at a charge of 0, so that state is left out.", "These further numbers aren't settled. A state at a charge of 0 isn't counted, since some of the charge is in a band. If it is counted, then by HSE06's own states, at +1 and 0, (+1/0) lies 0.15 eV inside the conduction band. The energy of so spread an electron depends on the cell. At its one k-point, the perfect crystal's lowest empty level lies 0.68 eV above the conduction-band bottom, and the electron gains up to 0.18 eV by exchange with itself.", "A shallow level's depth isn't the hybrid's own, since the model takes its mass and permittivity from the study in r²SCAN. HSE06 often makes so wide a gap too narrow, by a few tenths of an eV or, in the widest, by over 2 eV, so levels may lie further from one edge or both than is given, and one just inside the true gap may be missed."], "on_the_method": {"known_error": "This sort of defect wasn't checked systematically, but donors' levels deeper than 0.1 eV were 0.3 eV from measured ones on average, and anion vacancies' 0.5 eV."}}, "run_times": {"this_property": ["Our DFT code, r²SCAN single point (20 atoms, 32 k-points): 5 s on 4 vCPUs (AMD EPYC).", "Our DFT code, HSE06 single point with band energies (20 atoms, 25 k-points, bands at 1 k-point): 47 s on 16 vCPUs (AMD EPYC).", "Our DFT code, r²SCAN single point with band energies (20 atoms, 108 k-points, bands at 4 k-points): 7 s on 4 vCPUs (AMD EPYC).", "Our DFT code, r²SCAN DFPT Γ-point phonons, permittivity and Born charges with their ground state (20 atoms, 32 k-points, further k-points of its own for the field's response): 18 s on 16 vCPUs (AMD EPYC).", "pydefect, finite-size charge corrections, 8 runs: 2 to 3 s each on 4 vCPUs (AMD EPYC), summing to 21 s.", "Its runs, timed or not, include those on the perfect crystal, and the semilocal search for the defect's structures."]}}